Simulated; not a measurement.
{"formula": "Ni6Cu5Al", "space_group": "Immm", "property": "plasma frequency and Fermi velocity", "method": {"name": "r²SCAN", "program": "The DFT code and BoltzTraP2 26.3.1", "known_error": "In our tests on 28 metals, its plasma frequencies missed the measured ones by 13% in the median and were mostly too high, most of all in the magnets Fe and FeSn, at 1.7 and 2.6 times the measured."}, "notes": ["BoltzTraP2 interpolated the bands from 6552 irreducible k-points. The sums over the Fermi surface are at 300 K, without spin–orbit coupling. The plasma frequency is Drude's, unscreened. All electrons are taken to have one mean free path λ, which isn't calculated. Correlations that make electrons heavier are left out.", "These are the figures of the magnetic order that is given, and can change much with that order."], "caution": "The crystal's structure or ground state is in some doubt; see the notes after the results.", "structure": {"cell": {"a": 3.582, "b": 6.876, "c": 10.71}, "sites": [["Ni", "4g", 0, 0.2526, 0], ["Ni", "8l", 0, 0.2485, 0.3335], ["Cu", "2b", 0, 0.5, 0.5], ["Cu", "4i", 0, 0, 0.1654], ["Cu", "4j", 0.5, 0, 0.3299], ["Al", "2c", 0.5, 0.5, 0]], "relaxed_in": "r²SCAN", "starting_structure": "a calculated one from the Alexandria database"}, "values": {"plasma_frequency_eV": 4.8, "rms_fermi_velocity_1e5_m_per_s": 4.04, "resistivity_times_mean_free_path_1e-16_ohm_m2": 9.41, "lowest_plasma_frequency_eV": 4.47, "highest_plasma_frequency_eV": 5.0, "resistivity_times_mean_free_path_along_best_axis_1e-16_ohm_m2": 8.56, "resistivity_times_mean_free_path_along_worst_axis_1e-16_ohm_m2": 10.9}, "ground_state": {"method": "r²SCAN", "program": "dft", "energy_above_hull_meV_per_atom": 67, "magnetic_order": "antiferromagnetic", "kind_of_order_is_decided_in_this_method": false}, "notes_on_the_results": {"notes": ["The plasma frequency is 5.00 eV along a, 4.92 along b and 4.47 along c, with a root mean square of 4.80. On their own k-mesh, these sums have 0.59 states per eV and atom at the Fermi level.", "The resistivity times λ is 8.56 × 10⁻¹⁶ Ω m² along a, 9.06 along b and 10.9 along c, with a harmonic mean of 9.41.", "The remaining notes are on the crystal's structure and ground state.", "The magnetic order is undecided, since the lowest states are too close to rank with confidence. DFT often gives a metal weak moments that the real one lacks, so this one's may not be real."]}, "run_times": {"this_property": ["r²SCAN single point with band energies, 66 runs (24 atoms, 360 k-points, spin-polarised): from 64 s (bands at 188 k-points) to 5.6 min (bands at 193 k-points) on 16 vCPUs, summing to 2.3 h.", "BoltzTraP2, band interpolation and Boltzmann transport, 5 runs (24 atoms): from 11 s (42 bands, 60 irreducible k-points) to 51 s (42 bands, 2,410 irreducible k-points) on 4 vCPUs (Intel Xeon), summing to 1.9 min.", "BoltzTraP2, band interpolation and Boltzmann transport (24 atoms, 42 bands, 6,552 irreducible k-points): 3.1 min on 32 vCPUs (AMD EPYC).", "Together these used 38 vCPU-hours."]}}